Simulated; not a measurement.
{"formula": "AgPbScF6", "space_group": "P-31c", "property": "refractive index and optical absorption", "method": {"name": "r²SCAN with spin–orbit coupling, by independent particles, with the shift that would give HSE06's gap without the coupling, and without excitons, local fields or phonons", "program": "dft", "known_error": "In our tests it missed 15 measured gaps of compounds of Tl, Pb or Bi by 0.4 eV on average, mostly too low, and eight refractive indices were 4% too high."}, "notes": ["Each transition is smeared by 0.1 eV, which limits how well an onset is placed.", "In our tests on five halides of Tl or Pb, HSE06's gap with the coupling was 0.4 to 1.0 eV narrower than the measured one.", "The remaining notes are on the crystal's structure and ground state.", "r²SCAN puts Cu's and Ag's filled d levels too high, so such a compound's gap is typically 1 to 2 eV too narrow, and can close.", "With spin–orbit coupling a gap in r²SCAN is usually too narrow, so it needn't be nearer the real one than the gap without."], "structure": {"cell": {"a": 5.876, "c": 9.986}, "sites": [["Ag", "2c", "1/3", "2/3", 0.25], ["Pb", "2b", 0, 0, 0], ["Sc", "2d", "2/3", "1/3", 0.25], ["F", "12i", 0.055, 0.3757, 0.6359]], "relaxed_in": "r²SCAN", "starting_structure": "a calculated one from the Alexandria database"}, "values": {"refractive_index_at_long_wavelengths": 1.62, "electronic_permittivity": 2.62, "refractive_index_at_589_nm": 1.64, "refractive_index_at_589_nm_by_polarisation": {"across c": 1.64, "along c": 1.63}, "birefringence_at_long_wavelengths": 0.015, "birefringence_at_589_nm": 0.015, "abbe_number": 44, "onset_of_direct_absorption_at_1_per_μm_eV": 5.16, "onset_above_band_gap_eV": 0.33, "onset_of_direct_absorption_at_10_per_μm_eV": 5.45, "direct_absorption_at_589_nm_per_μm": 0, "efficiency_of_an_ideal_solar_cell_0.5_μm_thick_by_direct_absorption_percent": 0.0}, "ground_state": {"method": "r²SCAN", "program": "dft", "energy_above_hull_meV_per_atom": 48, "magnetic_order": "none"}, "notes_on_the_results": {"notes": ["Every transition is moved up by 1.49 eV, which without the coupling would make the least direct gap 5.27 eV, as in HSE06. The coupling narrows r²SCAN's least direct gap by 0.33 eV, to 3.45 eV, which the shift makes 4.94 eV. It narrows r²SCAN's band gap by 0.30 eV, and the same change turns the 5.13 eV in HSE06 into 4.83 eV.", "The polarisations' onsets lie close together: their spread, from where one reaches 1 per μm to where all do, is 0.05 eV.", "Up to 12 eV, the mean ε₂, smoothed by 0.1 eV, has peaks of 0.62 at 5.5 eV, 2.6 at 7.2 eV and 3.4 at 10.0 eV.", "Without the coupling, by the same functional and shift, absorption would reach 1 per μm at 5.60 eV, which is 0.47 eV above its band gap of 5.13 eV; the index at 589 nm would be 1.63; the Abbe number would be 48.8; a film's efficiency would be 0.0%."]}, "run_times": {"this_property": ["r²SCAN single point (18 atoms, 48 k-points): 10 s on 4 vCPUs (Intel Xeon).", "HSE06 single point with band energies (18 atoms, 32 k-points, bands at 2 k-points): 43 s on 16 vCPUs (Intel Xeon).", "r²SCAN+SOC single point with band energies (18 atoms, 48 k-points, with a search for the band edges over many further k-points): 14 s on 16 vCPUs (Intel Xeon).", "r²SCAN+SOC single point with independent-particle optics (18 atoms, 48 k-points, 3,072-point k-mesh for the optics, 314 bands): 6.0 min on 16 vCPUs (AMD EPYC).", "r²SCAN single point with independent-particle optics (18 atoms, 48 k-points, 3,072-point k-mesh for the optics, 157 bands): 1.7 min on 16 vCPUs (Intel Xeon).", "r²SCAN single point with independent-particle optics (18 atoms, 75 k-points, 157 bands, k·p interpolation between the k-points): 78 s on 4 vCPUs (Intel Xeon).", "Together these used 2.4 vCPU-hours."]}}